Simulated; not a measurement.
{"film": "amorphous In–Ga oxide (In:Ga = 1:1)", "defect": "one H in an oxygen vacancy", "method": "Plane-wave PAW DFT in VASP 6.6.1, with the potentials In_d, Ga_d_GW, Zn, O and H, at 450 eV, in a periodic amorphous cell of about 72 metal atoms, made self-consistent at the one k-point (¼, ¼, ¼). Each run begins with a rough one in PBEsol, which in a charged cell gives a BRMIX warning, as it starts from neutral atoms. Every run is a single point at a structure that r²SCAN relaxed in our DFT code, in a cell that a learned potential had quenched. A defect's structure is a minimum from a search about one site. It needn't be the lowest there, nor its charge the stable one. The cell has one defect for about 100 O, and a uniform background cancels any charge. Its O are matched to the perfect film's by the least movement, which also names any vacant site, and a distance from the defect is from the nearest of that site and its H. r²SCAN and LAK are meta-GGAs, and HSE06 is a screened hybrid. A quadrupole coupling, as NMR sees it, is C_Q = eQV_zz/h, where V_zz is the largest principal value in size of the electric field gradient at the nucleus, with the atoms at rest and no spin. η is that tensor's asymmetry, from 0 to 1, and near 1 the sign of C_Q means little. Q is 2.85783 for ²H, −25.58 for ¹⁷O, 772 for ¹¹⁵In, 107 for ⁷¹Ga and 122 for ⁶⁷Zn, in mb (Pyykkö, Mol. Phys. 116, 1328, 2018), the last good to 8%. The cores are frozen, so their polarisation is left out. The atoms described are any H, any hydroxyl's O, the nearest metal to any H on metal and, where electrons are trapped, the nearby metal or pair of metals whose spheres gain most s electrons in r²SCAN. Beside an H, those must also match the metals that hold the electrons in our DFT code. If that leaves no O or no metal, the most changed one is added, which is that within 4 Å whose 1s level the defect moves most, up or down. In, Ga and Zn count as bonded to O within 2.65, 2.35 and 2.5 Å, and to H within 2.45, 2.2 and 2.25, and H to O within 1.3.", "film's_making": "The film is modelled by 8 cubic, periodic and stoichiometric cells of 180 atoms, with no surface and no hydrogen of their own. A learned potential cooled each from a melt, at 10 K/ps from 1,900 to 700 K, at no pressure. r²SCAN relaxed the cells to zero pressure, though a cube keeps a shear stress of about 1 GPa, and aged them: it put a vacancy (neutral, and +2) or a proton at each O, or a hydride beside each metal atom, relaxed, undid that and relaxed again, and kept any form that was over 0.04 eV lower with no O–O or metal–metal bond. A wider search can still find lower ones. A sputtered or ALD film isn't made so, and its structure may differ.", "known_errors": "Against PySCF's r²SCAN with all electrons in 11 small molecules, the gradients at In, Ga and Zn were on average 10 to 12% too small with the usual potentials, and 2 to 4% with semicore ones, which free the next s and p shells. With either they were about 4% too small at O, and 3% too large at H. In four cells of amorphous InGaZnO₄, semicore potentials raised In's by 10%, Ga's by 9% and Zn's by 4%. No value here is corrected for that. In five defects' cells with the usual potentials, a cutoff of 600 eV or four k-points moved an element's in r²SCAN by under 1% on average. No larger cell was tried, and no second code has repeated a film.", "lab_check": "Against seven measured couplings of Zn, Ga and O in crystalline oxides and hydroxides, r²SCAN's median miss was 20%, which misses our bar of 15%, LAK's 20% and HSE06's 18%. r²SCAN's were 20 to 26% too small at three Ga, 43% at the one Zn, and up to 17% too large at three O. With semicore potentials, which we tried afterwards, its median miss was 18%. We found none at In or H, or in a film.", "series": "Quadrupole couplings: single H atoms in oxygen vacancies in amorphous In–Ga oxide (In:Ga = 1:1)", "cell": {"name": "cell 8, site 135", "atoms_with_no_defect": "In36 Ga36 O108", "side_Å": 13.16, "film's_density_g/cm³": 6.02}, "charge": "−1", "hydrogen_is": "H on metal", "metals_about_the_vacant_site_in_the_perfect_film": "InGa2", "atoms_within_4_Å_of_the_defect_or_described_below,_by_their_numbers_in_this_cell,_xyz_in_Å": "the vacant site: -1.27 2.01 0.58; H 179: 0.00 0.00 0.00; Ga 63: -0.33 1.56 -0.15; O 145: 0.27 2.31 1.42; In 11: -2.89 1.77 -0.33; In 21: 0.23 -1.91 0.61; Ga 50: -0.96 2.27 2.79; O 127: 0.85 -1.63 -1.48; O 85: -0.33 -0.76 2.28; O 124: 1.13 1.99 -1.26; Ga 37: -0.74 -1.15 -2.23; O 81: -2.42 1.07 2.75; O 167: -2.08 0.09 -1.91; O 114: -1.68 -2.25 -0.60; In 19: 1.97 0.19 -2.11; O 143: -3.99 3.19 0.78; O 118: -1.70 3.96 2.98; O 120: -3.79 -0.08 0.31; O 149: 0.14 0.13 -3.37; O 156: 3.41 -0.06 -0.63; Ga 60: -2.09 -0.83 2.70; O 108: 2.17 -2.81 0.28; In 15: 2.01 3.50 1.11; O 166: -2.53 3.34 -2.60; Ga 40: -3.32 -1.33 -0.99; O 136: 2.76 -0.49 2.46; O 157: 0.29 1.88 4.08; O 99: -0.92 5.83 0.79; In 13: -3.78 4.06 2.68; In 25: 1.09 -0.12 3.74; Ga 59: -0.58 5.38 2.55", "about_this_form": ["A wider search in r²SCAN has since found a lower form at this site and charge.", "Its H is bonded as at charge +1, and metals nearby trap the two further electrons. Except in Ga-rich films with no In, such forms nearly always lie over their site's form at +1 in HSE06, even with the Fermi level at the conduction edge."], "nuclei": [{"nucleus": "²H of atom 179", "is": "an H on metal", "neighbours_(and_how_many_O_each_metal_has)": "Ga at 1.60 Å (2 O), In at 2.02 Å (5 O); nearest O at 2.36 and 2.43 Å", "C_Q_MHz": {"r²SCAN": 0.092, "LAK": 0.096, "HSE06": 0.094}, "η": {"r²SCAN": 0.04, "LAK": 0.05, "HSE06": 0.03}}, {"nucleus": "¹⁷O of atom 127", "is": "the most changed O within 4 Å", "neighbours_(and_how_many_O_each_metal_has)": "Ga at 1.82 Å (5 O), In at 2.19 Å (5 O), In at 2.23 Å (6 O), In at 2.58 Å (7 O)", "from_the_defect_Å": 2.36, "in_the_perfect_film": "Ga at 1.87 Å (4 O), Ga at 1.90 Å (5 O), In at 2.16 Å (5 O), In at 2.47 Å (6 O)", "moved_from_there_Å": 1.46, "in_the_perfect_film_in_r²SCAN": {"C_Q_MHz": -3.43, "η": 0.71}, "C_Q_MHz": {"r²SCAN": 2.29, "LAK": 2.2, "HSE06": 2.42}, "η": {"r²SCAN": 0.42, "LAK": 0.49, "HSE06": 0.34}}, {"nucleus": "⁷¹Ga of atom 63", "is": "a metal with a share of the trapped electrons", "neighbours": "O at 1.85 and 1.88 Å; H at 1.60 Å; nearest metal In at 2.57 Å", "from_the_defect_Å": 1.27, "in_the_perfect_film": "O at 1.83, 1.84, 1.86 and 1.87 Å; nearest metal Ga at 2.88 Å", "moved_from_there_Å": 0.72, "s_electrons_gained_in_r²SCAN": 0.12, "in_the_perfect_film_in_r²SCAN": {"C_Q_MHz": -17.5, "η": 0.73}, "C_Q_MHz": {"r²SCAN": -15.0, "LAK": -16.6, "HSE06": -15.6}, "η": {"r²SCAN": 0.96, "LAK": 0.86, "HSE06": 0.91}}, {"nucleus": "¹¹⁵In of atom 11", "is": "a metal with a share of the trapped electrons", "neighbours": "O at 2.11, 2.16, 2.19 and 2.44 Å; nearest metal Ga at 2.57 Å", "from_the_defect_Å": 1.87, "in_the_perfect_film": "O at 2.05, 2.09, 2.11, 2.15 and 2.16 Å; nearest metal Ga at 3.17 Å", "moved_from_there_Å": 0.19, "s_electrons_gained_in_r²SCAN": 0.14, "in_the_perfect_film_in_r²SCAN": {"C_Q_MHz": 267, "η": 0.23}, "C_Q_MHz": {"r²SCAN": -364, "LAK": -373, "HSE06": -387}, "η": {"r²SCAN": 0.72, "LAK": 0.69, "HSE06": 0.7}}], "other_atoms_within_4_Å": {"columns": "the atom (and its neighbours), its distance from the defect in Å, C_Q in MHz in the perfect film in r²SCAN, the same here in r²SCAN, LAK and HSE06, and η here in r²SCAN", "rows": ["O 145 (InGa2) 1.79 3.46 5.27 4.85 5.53 0.68", "In 21 (5 O and 1 H, was 5 O) 2.02 305 272 266 283 0.18", "Ga 50 (4 O, was 5 O) 2.26 -20.2 -9.5 -9.5 -9.8 0.94", "O 85 (In2Ga) 2.43 4.49 5.99 5.63 6.22 0.07", "O 124 (In2Ga) 2.61 3.62 3.63 3.38 3.85 0.34", "Ga 37 (5 O) 2.61 -15.0 -20.3 -20.5 -21.2 0.72", "O 81 (Ga3) 2.63 5.30 5.26 5.03 5.41 0.95", "O 167 (In2Ga2, was In2Ga) 2.83 4.54 4.29 4.14 4.50 0.34", "O 114 (InGa3) 2.87 4.32 4.00 3.82 4.14 0.41", "In 19 (6 O) 2.90 306 192 191 199 0.69", "O 143 (In2Ga) 2.97 5.48 5.66 5.20 5.91 0.06", "O 118 (InGa2) 3.12 5.75 5.30 4.85 5.55 0.45", "O 120 (In2Ga) 3.28 3.75 3.51 3.30 3.65 0.64", "O 149 (In3Ga) 3.38 2.32 1.26 1.16 1.37 0.68", "O 156 (In3) 3.47 5.27 5.10 4.61 5.45 0.37", "Ga 60 (4 O) 3.51 30.9 33.0 33.0 34.1 0.28", "O 108 (In3Ga) 3.56 1.78 1.93 1.93 1.92 0.51", "In 15 (5 O) 3.64 317 -226 -225 -239 0.77", "O 166 (InGa2) 3.66 4.05 4.46 4.22 4.66 0.55", "Ga 40 (5 O, was 4 O) 3.71 -15.0 -13.2 -13.5 -13.7 0.53", "O 136 (In2Ga2) 3.72 2.78 3.16 2.93 3.32 0.45", "O 157 (InGa2) 3.84 -4.31 4.79 4.50 4.99 0.80", "O 99 (InGa2) 3.84 5.81 5.47 5.07 5.70 0.08", "In 13 (5 O) 3.86 172 222 220 233 0.20", "In 25 (6 O) 3.90 -193 171 169 179 0.92", "Ga 59 (4 O) 3.97 -14.2 -8.0 -8.0 -8.2 0.43"]}, "run_times": ["r²SCAN ground state, with core levels and field gradients, in VASP, 2 runs (180 atoms): 702 to 786 s each on 16 vCPUs (AMD EPYC).", "LAK ground state, with core levels and field gradients, in VASP (180 atoms): 811 s on 16 vCPUs (Intel Xeon).", "HSE06 ground state, with core levels and field gradients, in VASP (180 atoms): 3,533 s on 16 vCPUs (AMD EPYC)."]}